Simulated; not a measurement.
{"formula": "HgIn2Te3Se", "space_group": "P1", "property": "Bader charges", "method": {"name": "r²SCAN+rVV10, with Bader's analysis of the density", "program": "our DFT code", "known_error": "In our tests on over 100 crystals, our DFT code's and VASP's mean charges of an element differed by 0.01 e in the median, and by about 0.3 e at most, in perchlorates, where our DFT code's match a calculation with all the electrons."}, "notes": ["A Bader charge is not an oxidation state: in a salt it's usually smaller, and in an alloy it also counts how the atoms share the space.", "Our own script averages the atoms' charges, and gives any maximum of the density on a bond between two like atoms of a non-metal or metalloid to those atoms.", "The values leave out spin–orbit coupling.", "The remaining notes are on the crystal's structure and ground state.", "Without spin–orbit coupling, a narrow gap in r²SCAN+rVV10 of a compound of Sb, Te, Hg or Tl can be too wide as well as too narrow.", "With spin–orbit coupling a gap in r²SCAN+rVV10 is usually too narrow, so it needn't be nearer the real one than the gap without."], "values": {"mean_charges_e": {"Hg": 0.2, "In": 0.88, "Te": -0.43, "Se": -0.69}, "mean_basin_volumes_Å3": {"Hg": 28.8, "In": 23.7, "Te": 41.2, "Se": 34.9}}, "structure": {"cell": {"a": 6.192, "b": 6.203, "c": 7.493, "alpha": 114.3, "beta": 113.67, "gamma": 90.72}, "sites": [["Hg", "1a", 0, 0, 0], ["In", "1a", 0.5104, 0.5114, 0.9947], ["In", "1a", 0.7462, 0.2691, 0.5093], ["Te", "1a", 0.1392, 0.0955, 0.7192], ["Te", "1a", 0.367, 0.8621, 0.2797], ["Te", "1a", 0.9181, 0.4259, 0.2796], ["Se", "1a", 0.6017, 0.6343, 0.7335]], "relaxed_in": "r²SCAN+rVV10", "starting_structure": "a calculated one from the Open Quantum Materials Database"}, "ground_state": {"method": "r²SCAN+rVV10", "program": "our DFT code", "energy_above_hull_meV_per_atom": 8, "magnetic_order": "none"}, "run_times": {"this_property": ["Our DFT code, r²SCAN+rVV10 single point with Bader charges (7 atoms, 180 k-points): 24 s on 16 vCPUs (Intel Xeon)."]}}